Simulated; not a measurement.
{"series": "CH2CHCC* → CHCHCC* + H*, on the clean faces of conductors", "what_changes": "the face", "about": "These values are gathered from the members' own records, and the series may have further members that aren't given here. A pair of members is compared in the methods that have both. The methods disagree on it if two put it in opposite orders, each by more than any stated margin, and it's otherwise too close to tell if one is within that margin. Signs are counted likewise. A percentage is null where the mean size is within the margin. Agreement between methods doesn't show that they're right.", "quantities": [{"quantity": "the reaction's energy, in eV", "methods_and_checks": ["Plane-wave PAW DFT. rev-vdW-DF2 made the structures and vibrations, from starts that learned potentials proposed, and r²SCAN+rVV10, optB88-vdW and RPBE are single points on those structures. optB88-vdW is close kin to rev-vdW-DF2, so their agreement shows little, and RPBE has no dispersion, so it binds large fragments too weakly. A star marks what is adsorbed. Each fragment is alone in its cell on a clean face, where a film that grows is crowded and rough. Energies are electronic, with no zero-point energy unless they say so. Against 9 binding energies of H, O and small molecules on Ru, Rh and Ir, derived from measurements, the mean absolute error was 0.33 eV (29% of the mean size) in rev-vdW-DF2, 0.49 (43%) in r²SCAN+rVV10, 0.33 (29%) in optB88-vdW and 0.29 (25%) in RPBE. In rev-vdW-DF2, all of them were too strong. RPBE's error is mostly that of NH₃ and two alkanes, which it binds too weakly or not at all. In rev-vdW-DF2, 7 differences between them of over 0.2 eV (0.61 on average) were 25% off, and 100% had the right sign. So rev-vdW-DF2 missed our pass mark (0.2 eV and 25%, with differences under 50% off and 85% right in sign). Trends between faces are barely tested. No measured case had a halogen, a precursor or a large ligand, or was on Mo or a compound."], "members": [{"member": "Al₃Ta(110)", "rev-vdW-DF2": 0.49, "r²SCAN+rVV10": 0.55, "optB88-vdW": 0.46, "RPBE": 0.55}, {"member": "C54-TiSi₂(131)", "rev-vdW-DF2": 0.2, "r²SCAN+rVV10": 0.26, "optB88-vdW": 0.23, "RPBE": 0.31}, {"member": "CoAl(110)", "rev-vdW-DF2": -0.42, "r²SCAN+rVV10": -0.43, "optB88-vdW": -0.41, "RPBE": -0.38}, {"member": "Cu(111)", "rev-vdW-DF2": 0.53, "r²SCAN+rVV10": 0.19, "optB88-vdW": 0.68, "RPBE": 0.98}, {"member": "IrAl(110)", "rev-vdW-DF2": -0.33, "r²SCAN+rVV10": -0.4, "optB88-vdW": -0.33, "RPBE": -0.32}, {"member": "Mo(110)", "rev-vdW-DF2": -0.33, "r²SCAN+rVV10": -0.38, "optB88-vdW": -0.32, "RPBE": -0.28}, {"member": "Mo(111)", "rev-vdW-DF2": -0.28, "r²SCAN+rVV10": -0.33, "optB88-vdW": -0.25, "RPBE": -0.24}, {"member": "Mo(321)", "rev-vdW-DF2": -0.38, "r²SCAN+rVV10": -0.47, "optB88-vdW": -0.36, "RPBE": -0.35}, {"member": "Ni₂Al₃(10-11)", "rev-vdW-DF2": 0.23, "r²SCAN+rVV10": 0.3, "optB88-vdW": 0.2, "RPBE": 0.24}, {"member": "PtSi(011)", "note": "CH2CHCC* moves an atom of the slab by 0.99 Å, so it doesn't simply lie on the face as that was cut.", "rev-vdW-DF2": -0.29, "r²SCAN+rVV10": -0.39, "optB88-vdW": -0.32, "RPBE": -0.53}, {"member": "Rh(100)", "rev-vdW-DF2": -0.07, "r²SCAN+rVV10": -0.14, "optB88-vdW": -0.02, "RPBE": 0.03}, {"member": "RhAl(110)", "rev-vdW-DF2": -0.05, "r²SCAN+rVV10": -0.17, "optB88-vdW": 0.1, "RPBE": 0.19}, {"member": "Ru(10-15)", "rev-vdW-DF2": 0.03, "r²SCAN+rVV10": -0.05, "optB88-vdW": 0.09, "RPBE": 0.15}, {"member": "RuAl(110)", "rev-vdW-DF2": -0.31, "r²SCAN+rVV10": -0.4, "optB88-vdW": -0.28, "RPBE": -0.29}, {"member": "Ti₅Si₃(0001)", "note": "CH2CHCC* has no spin in r²SCAN+rVV10, which would make the slab a stronger magnet. Its energy includes rev-vdW-DF2's change with spin less the clean slab's, of -0.01 eV. CH2CHCC* had the program's warning on its electronic state: unconfirmed state. CHCHCC* has no spin in r²SCAN+rVV10, which would make the slab a stronger magnet. Its energy includes rev-vdW-DF2's change with spin less the clean slab's, of -0.02 eV. CHCHCC* had the program's warning on its electronic state: unconfirmed state. H* has no spin in r²SCAN+rVV10, which would make the slab a stronger magnet. Its energy includes rev-vdW-DF2's change with spin less the clean slab's, of -0.03 eV. H* had the program's warning on its electronic state: changed order, unconfirmed state.", "rev-vdW-DF2": -0.78, "r²SCAN+rVV10": -0.82, "optB88-vdW": -0.74, "RPBE": -0.61}, {"member": "β-Mo₂N(001)", "note": "CH2CHCC* had the program's warning on its electronic state: density in vacuum.", "rev-vdW-DF2": 0.01, "r²SCAN+rVV10": 0.07, "optB88-vdW": 0.09, "RPBE": 0.17}], "agreement": {"margin": 0.05, "all methods but RPBE": {"on_each_member's_sign": {"agree": 12, "disagree": 1, "too_close_to_tell": 3}, "on_each_pair's_order": {"agree": 94, "disagree": 3, "too_close_to_tell": 23}}, "all methods": {"on_each_member's_sign": {"agree": 12, "disagree": 1, "too_close_to_tell": 3}, "on_each_pair's_order": {"agree": 93, "disagree": 5, "too_close_to_tell": 22}}, "r²SCAN+rVV10 against rev-vdW-DF2": {"on_each_member's_sign": {"agree": 13, "disagree": 0, "too_close_to_tell": 3}, "on_each_pair's_order": {"agree": 97, "disagree": 2, "too_close_to_tell": 21}, "mean_difference": -0.0537, "mean_absolute_difference_as_percent_of_the_mean_size": 28.8, "mean_absolute_difference_in_changes_between_members_as_percent_of_their_mean_size": 25.9}, "optB88-vdW against rev-vdW-DF2": {"on_each_member's_sign": {"agree": 12, "disagree": 0, "too_close_to_tell": 4}, "on_each_pair's_order": {"agree": 100, "disagree": 0, "too_close_to_tell": 20}, "mean_difference": 0.0356, "mean_absolute_difference_as_percent_of_the_mean_size": 15.9, "mean_absolute_difference_in_changes_between_members_as_percent_of_their_mean_size": 15.1}, "RPBE against rev-vdW-DF2": {"on_each_member's_sign": {"agree": 12, "disagree": 0, "too_close_to_tell": 4}, "on_each_pair's_order": {"agree": 98, "disagree": 2, "too_close_to_tell": 20}, "mean_difference": 0.0856, "mean_absolute_difference_as_percent_of_the_mean_size": 39.1, "mean_absolute_difference_in_changes_between_members_as_percent_of_their_mean_size": 36.5}}}, {"quantity": "the barrier, as the rise from the reactants to the highest of them, the top and the products, in eV", "methods_and_checks": ["Plane-wave PAW DFT. rev-vdW-DF2 made the structures and vibrations, from starts that learned potentials proposed, and r²SCAN+rVV10, optB88-vdW and RPBE are single points on those structures. optB88-vdW is close kin to rev-vdW-DF2, so their agreement shows little, and RPBE has no dispersion, so it binds large fragments too weakly. A star marks what is adsorbed. Each fragment is alone in its cell on a clean face, where a film that grows is crowded and rough. Energies are electronic, with no zero-point energy unless they say so. Against 15 barriers of small molecules on Ru, Rh, Ir and NiAl, derived from measurements (three are those of functionals that match molecular beams, one of them RPBE), the mean absolute error was 0.41 eV (46% of the mean size) in rev-vdW-DF2, 0.50 (55%) in r²SCAN+rVV10, 0.35 (39%) in optB88-vdW and 0.16 (18%) in RPBE. On average rev-vdW-DF2 put the 7 from the gas 0.56 eV (77%) too low, the 5 splittings on the surface 0.29 eV (31%) too low and the 3 recombinations 0.28 eV (22%) too high. In rev-vdW-DF2, 29 differences between them of over 0.2 eV (0.87 on average) were 58% off, and 86% had the right sign. So rev-vdW-DF2 missed our pass mark (0.2 eV and 25%, with differences under 50% off and 85% right in sign). RPBE met it. Trends between faces are barely tested. No measured case had a halogen, a precursor or a large ligand, or was on Mo or a silicide."], "members": [{"member": "Al₃Ta(110)", "rev-vdW-DF2": 1.15, "r²SCAN+rVV10": 1.22, "optB88-vdW": 1.11, "RPBE": 1.19}, {"member": "C54-TiSi₂(131)", "rev-vdW-DF2": 0.62, "r²SCAN+rVV10": 0.65, "optB88-vdW": 0.7, "RPBE": 0.72}, {"member": "CoAl(110)", "rev-vdW-DF2": 0.2, "r²SCAN+rVV10": 0.18, "optB88-vdW": 0.21, "RPBE": 0.23}, {"member": "Cu(111)", "rev-vdW-DF2": 1.24, "r²SCAN+rVV10": 0.99, "optB88-vdW": 1.41, "RPBE": 1.71}, {"member": "IrAl(110)", "rev-vdW-DF2": 0.44, "r²SCAN+rVV10": 0.39, "optB88-vdW": 0.47, "RPBE": 0.44}, {"member": "Mo(110)", "rev-vdW-DF2": 0.53, "r²SCAN+rVV10": 0.55, "optB88-vdW": 0.57, "RPBE": 0.57}, {"member": "Mo(111)", "rev-vdW-DF2": 0.62, "r²SCAN+rVV10": 0.7, "optB88-vdW": 0.66, "RPBE": 0.7}, {"member": "Mo(321)", "rev-vdW-DF2": 0.55, "r²SCAN+rVV10": 0.59, "optB88-vdW": 0.6, "RPBE": 0.63}, {"member": "Ni₂Al₃(10-11)", "rev-vdW-DF2": 1.36, "r²SCAN+rVV10": 1.47, "optB88-vdW": 1.33, "RPBE": 1.43}, {"member": "PtSi(011)", "note": "CH2CHCC* moves an atom of the slab by 0.99 Å, so it doesn't simply lie on the face as that was cut.", "rev-vdW-DF2": 1.08, "r²SCAN+rVV10": 1.15, "optB88-vdW": 1.14, "RPBE": 0.95}, {"member": "Rh(100)", "rev-vdW-DF2": 0.4, "r²SCAN+rVV10": 0.38, "optB88-vdW": 0.47, "RPBE": 0.49}, {"member": "RhAl(110)", "rev-vdW-DF2": 0.54, "r²SCAN+rVV10": 0.45, "optB88-vdW": 0.69, "RPBE": 0.76}, {"member": "Ru(10-15)", "rev-vdW-DF2": 0.62, "r²SCAN+rVV10": 0.58, "optB88-vdW": 0.73, "RPBE": 0.81}, {"member": "RuAl(110)", "rev-vdW-DF2": 0.21, "r²SCAN+rVV10": 0.22, "optB88-vdW": 0.25, "RPBE": 0.23}, {"member": "Ti₅Si₃(0001)", "note": "CH2CHCC* has no spin in r²SCAN+rVV10, which would make the slab a stronger magnet. Its energy includes rev-vdW-DF2's change with spin less the clean slab's, of -0.01 eV. CH2CHCC* had the program's warning on its electronic state: unconfirmed state. CHCHCC* has no spin in r²SCAN+rVV10, which would make the slab a stronger magnet. Its energy includes rev-vdW-DF2's change with spin less the clean slab's, of -0.02 eV. CHCHCC* had the program's warning on its electronic state: unconfirmed state. H* has no spin in r²SCAN+rVV10, which would make the slab a stronger magnet. Its energy includes rev-vdW-DF2's change with spin less the clean slab's, of -0.03 eV. H* had the program's warning on its electronic state: changed order, unconfirmed state. The top has no spin in r²SCAN+rVV10, which would make the slab a stronger magnet. Its energy includes rev-vdW-DF2's change with spin less the clean slab's, of -0.02 eV. The top had the program's warning on its electronic state: changed order, unconfirmed state.", "rev-vdW-DF2": 1.06, "r²SCAN+rVV10": 1.11, "optB88-vdW": 1.14, "RPBE": 1.17}, {"member": "β-Mo₂N(001)", "note": "CH2CHCC* had the program's warning on its electronic state: density in vacuum.", "rev-vdW-DF2": 0.54, "r²SCAN+rVV10": 0.57, "optB88-vdW": 0.6, "RPBE": 0.67}], "agreement": {"margin": 0.05, "all methods but RPBE": {"on_each_member's_sign": {"agree": 16, "disagree": 0}, "on_each_pair's_order": {"agree": 96, "disagree": 8, "too_close_to_tell": 16}}, "all methods": {"on_each_member's_sign": {"agree": 16, "disagree": 0}, "on_each_pair's_order": {"agree": 94, "disagree": 10, "too_close_to_tell": 16}}, "r²SCAN+rVV10 against rev-vdW-DF2": {"on_each_member's_sign": {"agree": 16, "disagree": 0}, "on_each_pair's_order": {"agree": 102, "disagree": 3, "too_close_to_tell": 15}, "mean_difference": 0.0025, "mean_absolute_difference_as_percent_of_the_mean_size": 8.8, "mean_absolute_difference_in_changes_between_members_as_percent_of_their_mean_size": 21.9}, "optB88-vdW against rev-vdW-DF2": {"on_each_member's_sign": {"agree": 16, "disagree": 0}, "on_each_pair's_order": {"agree": 102, "disagree": 1, "too_close_to_tell": 17}, "mean_difference": 0.0575, "mean_absolute_difference_as_percent_of_the_mean_size": 9.5, "mean_absolute_difference_in_changes_between_members_as_percent_of_their_mean_size": 15.3}, "RPBE against rev-vdW-DF2": {"on_each_member's_sign": {"agree": 16, "disagree": 0}, "on_each_pair's_order": {"agree": 101, "disagree": 2, "too_close_to_tell": 17}, "mean_difference": 0.0962, "mean_absolute_difference_as_percent_of_the_mean_size": 16.1, "mean_absolute_difference_in_changes_between_members_as_percent_of_their_mean_size": 31.5}}}]}